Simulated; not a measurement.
{"formula": "V3Au", "space_group": "Pm-3n", "property": "a calculation that gave no result", "of": {"calculation": "a slab", "settings": {"faces": 3, "most_electrons": 2100, "hybrid_electrons": 1200, "states": true, "thickness": 12, "hybrid": false}, "face": "(1 1 1)", "cut": "2 of 2"}, "method": {"name": "a slab, for the crystal as relaxed in r²SCAN", "program": "dft"}, "notes": ["The remaining notes are on the crystal's structure and ground state.", "r²SCAN can give a metal moments that are too large, or that the real one lacks, and can choose the wrong order."], "caution": "The crystal's structure or ground state is in some doubt; see the notes after the results.", "structure": {"cell": {"a": 4.884}, "sites": [["V", "6c", 0.25, 0, 0.5], ["Au", "2a", 0, 0, 0]], "relaxed_in": "r²SCAN", "starting_structure": "a calculated one from the Materials Project"}, "ground_state": {"method": "r²SCAN", "program": "dft", "energy_above_hull_meV_per_atom": 0, "magnetic_order": "antiferromagnetic"}, "notes_on_the_results": {"notes": ["The slab of (1 1 1) gave no values. A run needed more time or memory than it was given.", "The remaining notes are on the crystal's structure and ground state.", "In its magnetic order, a distortion strains the crystal by up to 0.6%, which is averaged out in the structure that is given."]}, "run_times": {"this_calculation": ["The learned potential PET-OMat, first guess at the structure, which DFT may not use (8 atoms): 7 s on 4 vCPUs (Intel Xeon).", "The learned potential PET-OMat, screening and relaxations of candidate slabs, 3 runs (at most 96 atoms): from 33 s (1 face) to 93 s (8 faces) on 16 vCPUs (Intel Xeon), summing to 3.1 min.", "r²SCAN relaxation in a fixed cell, 6 runs (spin-polarised, cell with vacuum): from 13 min (32 atoms, 36 k-points, 5 steps) to 2.1 h (48 atoms, 36 k-points, 7 steps) on 16 vCPUs (AMD EPYC), summing to 5.9 h.", "r²SCAN single point, 10 runs (spin-polarised): from 2.2 min (8 atoms, 2,016 k-points) to 22 min (24 atoms, 144 k-points, cell with vacuum) on 16 vCPUs, summing to 1.7 h.", "r²SCAN single point (48 atoms, 72 k-points, spin-polarised, cell with vacuum): 15 min on 32 vCPUs (AMD EPYC).", "r²SCAN relaxation in a fixed cell, unfinished (64 atoms, 24 k-points, spin-polarised, cell with vacuum): 7.0 h on 16 vCPUs (Intel Xeon).", "Together these used 242 vCPU-hours."]}}